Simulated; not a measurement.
{"formula": "C26H16N4O4", "space_group": "P-1", "property": "Bader charges", "method": {"name": "r²SCAN+rVV10, with Bader's analysis of the density", "program": "our DFT code", "known_error": "In our tests on over 100 crystals, our DFT code's and VASP's mean charges of an element differed by 0.01 e in the median, and by about 0.3 e at most, in perchlorates, where our DFT code's match a calculation with all the electrons."}, "notes": ["Sites are numbered by element in the order of the structure's list, and are given only where an element's atoms differ by 0.05 e or more.", "A Bader charge is not an oxidation state: in a salt it's usually smaller, and in an alloy it also counts how the atoms share the space.", "Our own script averages the atoms' charges, and gives any maximum of the density on a bond between two like atoms of a non-metal or metalloid to those atoms."], "caution": "The crystal's structure or ground state is in some doubt; see the notes after the results.", "values": {"mean_charges_e": {"C": 0.33, "H": 0.08, "O": -1.21, "N": -1.28}, "charges_of_unlike_sites_e": {"C1": 0.01, "C2": 1.46, "C3": -0.02, "C4": -0.04, "C5": 0.0, "C6": 0.33, "C7": 0.57, "C8": 0.55, "C9": 0.0, "C10": -0.03, "C11": 1.47, "C12": -0.01, "C13": 0.01, "H1": 0.1, "H2": 0.1, "H3": 0.05, "H4": 0.08, "H5": 0.08, "H6": 0.05, "H7": 0.12, "H8": 0.1}, "mean_basin_volumes_Å3": {"C": 8.9, "H": 6.2, "O": 17.2, "N": 13.8}}, "structure": {"cell": {"a": 5.465, "b": 7.217, "c": 12, "alpha": 76.47, "beta": 87.36, "gamma": 88.74}, "sites": [["C", "2i", 0.0213, 0.0572, 0.0392], ["C", "2i", 0.0914, 0.6643, 0.878], ["C", "2i", 0.0911, 0.3234, 0.3914], ["C", "2i", 0.1316, 0.7677, 0.5761], ["C", "2i", 0.1331, 0.7847, 0.9588], ["C", "2i", 0.1648, 0.4098, 0.2684], ["C", "2i", 0.1721, 0.2648, 0.5912], ["C", "2i", 0.1876, 0.8379, 0.46], ["C", "2i", 0.2176, 0.0111, 0.1131], ["C", "2i", 0.2451, 0.3387, 0.4775], ["C", "2i", 0.27, 0.1341, 0.191], ["C", "2i", 0.3236, 0.742, 0.0329], ["C", "2i", 0.3656, 0.8549, 0.1099], ["H", "2i", 0.0656, 0.5438, 0.2389], ["H", "2i", 0.2589, 0.7872, 0.6391], ["H", "2i", 0.2914, 0.275, 0.6596], ["H", "2i", 0.3581, 0.9124, 0.4318], ["H", "2i", 0.361, 0.4372, 0.2597], ["H", "2i", 0.4217, 0.4059, 0.4557], ["H", "2i", 0.4427, 0.6207, 0.0315], ["H", "2i", 0.5169, 0.822, 0.1667], ["O", "2i", 0.2223, 0.527, 0.8718], ["O", "2i", 0.4476, 0.1106, 0.2508], ["N", "2i", 0.0409, 0.8226, 0.3766], ["N", "2i", 0.1099, 0.2884, 0.1908]], "relaxed_in": "r²SCAN+rVV10", "starting_structure": "a measured one from the Crystallography Open Database"}, "ground_state": {"method": "r²SCAN+rVV10", "program": "our DFT code", "energy_above_hull_meV_per_atom": 211, "magnetic_order": "none"}, "notes_on_the_results": {"notes": ["The remaining notes are on the crystal's structure and ground state.", "Its volume ends 7% smaller than in the measured structure from which it began. The calculation leaves out thermal and zero-point expansion.", "In our tests on crystals of molecules, so narrow a gap in r²SCAN+rVV10 was typically 25 to 40% narrower than HSE06's, which may itself be too narrow."]}, "run_times": {"this_property": ["Our DFT code, r²SCAN+rVV10 single point with Bader charges (50 atoms, 100 k-points): 28 s on 16 vCPUs (AMD EPYC)."]}}